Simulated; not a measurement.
{"formula": "Fr2ErAgBr6", "space_group": "Fm-3m", "property": "refractive index and optical absorption", "method": {"name": "r²SCAN+rVV10 by independent particles, moved to HSE06's gap, without excitons, local fields, phonons or spin–orbit coupling", "program": "our DFT code", "known_error": "We have no test with 4f electrons held in the core, and in our tests on 54 other crystals with direct gaps over 1.2 eV, it missed the refractive index measured below the gap by 3% on average."}, "notes": ["The 4f electrons of Er are held in the core, so every transition from or to them is missing, and the real crystal can absorb light below these onsets.", "The onsets rest on HSE06's gap, which is too narrow in such halides, and leave out excitons, which lower a real edge and so take back part of that error. In our tests on five, that gap lay from 1.5 eV under the measured edge of absorption to 0.3 above it.", "Coordinates of k are in the reciprocal axes of the conventional cell.", "The remaining notes are on the crystal's structure and ground state.", "Nearly all the compounds of Fr from which the hull is built are copies of like elements' compounds, so a missing competing phase is likelier than usual.", "Er is calculated as trivalent, with its 4f electrons held in the core, so their moment and levels are left out. Its PAW file is pslibrary's, regenerated with an added f projector that was set by agreement with VASP.", "r²SCAN+rVV10 puts Cu's and Ag's filled d levels too high, so such a compound's gap is typically 1 to 2 eV too narrow, and can close.", "With spin–orbit coupling a gap in r²SCAN+rVV10 is usually too narrow, so it needn't be nearer the real one than the gap without.", "The ground state's values with spin–orbit coupling are our DFT code's without it, plus the changes that VASP finds in r²SCAN, since our DFT code can't add it with our PAW files that hold 4f electrons in the core."], "caution": "Some of these results are doubtful; see the notes after them.", "values": {"refractive_index_at_long_wavelengths": 1.88, "electronic_permittivity": 3.53, "refractive_index_at_589_nm": 1.92, "abbe_number": 29, "onset_of_direct_absorption_at_1_per_μm_eV": 4.93, "onset_above_band_gap_eV": 0.47, "onset_of_direct_absorption_at_10_per_μm_eV": 5.11, "direct_absorption_at_589_nm_per_μm": 0, "efficiency_of_an_ideal_solar_cell_0.5_μm_thick_by_direct_absorption_percent": 0.0}, "structure": {"cell": {"a": 11.143}, "sites": [["Fr", "8c", 0.25, 0.25, 0.25], ["Ag", "4a", 0, 0, 0], ["Er", "4b", 0.5, 0.5, 0.5], ["Br", "24e", 0.2535, 0, 0]], "relaxed_in": "r²SCAN+rVV10", "starting_structure": "a guess, made by putting other elements into another crystal's structure, with its cell estimated from like compounds, by learned potentials and a fit to DFT's volumes"}, "ground_state": {"method": "r²SCAN+rVV10", "program": "our DFT code", "energy_above_hull_meV_per_atom": 0, "magnetic_order_without_4f_moments": "none"}, "notes_on_the_results": {"notes": ["Every transition is moved up by 0.67 eV, which makes the least direct gap 4.93 eV, as in HSE06. The band gap in HSE06 is 4.46 eV, and without phonons nothing is absorbed between the two.", "The transition across r²SCAN+rVV10's least direct gap, at a point near k = (0.11, 0, 0), is weak: its Kane energy 2|p|²/m is 0.76 eV, as a mean over polarisations. The first transition at that point whose mean Kane energy is 1 eV or more lies 0.37 eV higher.", "Up to 12 eV, the mean ε₂, smoothed by 0.1 eV, has peaks of 2.4 at 5.3 eV, 6.0 at 6.4 eV and 4.7 at 8.0 eV.", "Spin–orbit coupling, which is left out, narrows the least direct gap by an estimated 0.09 eV, and may move the onsets by as much.", "The remaining notes are on the crystal's structure and ground state.", "The ground state's band edges weren't searched for again with spin–orbit coupling, so its gap with that may be too wide."]}, "run_times": {"this_property": ["Our DFT code, HSE06 single point with band energies (10 atoms, 16 k-points, bands at 4 k-points): 2.6 min on 16 vCPUs (Intel Xeon).", "Our DFT code, r²SCAN+rVV10 single point with independent-particle optics, 2 runs (10 atoms, 4×4×4 k-mesh): 29 s (1 k-point for the optics, 33 empty bands) and 3.2 min (65 empty bands, k·p interpolation between the k-points) on 4 vCPUs (Intel Xeon).", "Together these used 56 vCPU-minutes."]}}